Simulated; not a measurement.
{"formula": "RbLiPuS3", "space_group": "P2_1/m", "property": "band gap", "method": {"name": "HSE06, without phonons or spin–orbit coupling", "program": "dft", "known_error": "We have no test on such magnets, and in our tests on four magnetic dioxides of actinides HSE06 missed the measured gap by 0.3 eV on average."}, "notes": ["The least direct gap is taken within one spin.", "Spin–orbit coupling, which is left out, splits a partly filled f shell, and may change this gap markedly.", "Coordinates of k are in the reciprocal axes of the conventional cell.", "The remaining notes are on the crystal's structure and ground state.", "A partly filled 5f shell has several states in r²SCAN, and a calculation can end in one that is up to 0.1 eV per atom above the lowest, with another gap and another ranking of the magnetic orders.", "r²SCAN puts the filled 5f levels of plutonium too high and the empty ones too low, so the real gap may be much wider than r²SCAN's.", "r²SCAN+rVV10 can choose the wrong magnetic order, or give one to a crystal that really has none."], "caution": "The crystal's structure or ground state is in some doubt; see the notes after the results.", "structure": {"cell": {"a": 8.735, "b": 4.108, "c": 9.198, "beta": 107.5}, "sites": [["Rb", "2e", 0.2122, 0.25, 0.2578], ["Li", "2e", 0.0789, 0.25, 0.5952], ["Pu", "2e", 0.6802, 0.25, 0.1538], ["S", "2e", 0.1288, 0.25, 0.8674], ["S", "2e", 0.5288, 0.25, 0.8461], ["S", "2e", 0.7979, 0.25, 0.4497]], "relaxed_in": "r²SCAN+rVV10", "starting_structure": "a calculated one from the Alexandria database"}, "values": {"band_gap_eV": 1.74, "gap_type": "indirect", "valence_top_at": "zone-boundary point k = (0.5, 0, 0)", "conduction_bottom_at": "zone-boundary point k = (0, 0.5, 0)", "least_direct_gap_eV": 1.82, "least_direct_gap_at": "Γ", "band_gap_with_spin_orbit_eV": null}, "ground_state": {"method": "r²SCAN+rVV10", "program": "dft", "energy_above_hull_meV_per_atom": 29, "band_gap_eV": 0.56, "band_gap_with_spin_orbit_eV": 0.55, "magnetic_order": "ferromagnetic", "kind_of_order_is_decided_in_this_method": false}, "notes_on_the_results": {"notes": ["Both edges belong to the majority spin.", "HSE06 with spin–orbit coupling isn't set up here for magnets. The change that the coupling makes in r²SCAN+rVV10 would leave a gap of 1.73 eV, but what it does to this partly filled shell there needn't hold in HSE06.", "The remaining notes are on the crystal's structure and ground state.", "The crystal lies 29 meV per atom above another structure of this formula, one from OQMD in space group Cmcm.", "The ground state's moments on plutonium are the spins alone, without the orbital moments that spin–orbit coupling brings. The real moments on plutonium, and their order, may be quite different, or they may vanish.", "The magnetic order is undecided, since the lowest states are too close to rank with confidence.", "A run with spin–orbit coupling can settle in several states, so it was started both afresh and from the saved density of a run without the coupling. The start from the density gives the values with the coupling, since it ended 25 meV per Pu atom below the fresh start, which had a gap of 0.57 eV. These starts can't rule out a still lower state. Each run that read the density was on the DFT code, and its time includes a repeat of the run that saved it."]}, "run_times": {"this_property": ["HSE06 single point with band energies, 2 runs (12 atoms, 30 k-points, bands at 10 k-points, spin-polarised): 9.8 to 12 min each on 16 vCPUs (Intel Xeon).", "PBEsol+U single point, 2 runs (12 atoms, 12 k-points, spin-polarised): 12 to 26 s each on 4 vCPUs (Intel Xeon).", "PBEsol+U search for the lowest filling of the orbitals (12 atoms, 12 k-points, spin-polarised, light settings): 84 s on 4 vCPUs (Intel Xeon).", "Together these used 6.0 vCPU-hours."]}}